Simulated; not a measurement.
{"material": "amorphous Al₀.₆Hf₀.₄O₁.₇ on Si", "family": "amorphous insulators on silicon, germanium and other cubic channels", "design": {"channel": "Si", "host": "Al", "guest": "Hf", "share": 0.4, "nitrogen": 0}, "what": "one cell of amorphous Al₀.₆Hf₀.₄O₁.₇", "formula": "Al24Hf16O68", "method": "Quenched from the melt with the learned potential PET-MAD, which also gave the vibrations, and relaxed with its cell in r²SCAN (our DFT code). The gap with vibrations is from one snapshot, so its difference from the gap at rest is noisy. A gap is at Γ. It passes over one filled level for every 20 anions, and up to as many empty ones that are spread over fewer than ten atoms. The optical permittivity is from r²SCAN in VASP.", "check_against_measurements": {"summary": "This method failed its check, against internal photoemission from one group on 12 channels and photoemission from seven groups on silicon. Between channels, a change in the insulator's conduction edge over the channel's valence edge was 0.68 eV off (root mean square), where 0.5 was allowed and predicting no change gives 0.70. A change of insulator was 0.69 eV off for electrons, against 0.64, and 0.87 for holes, against 0.92. Without silica, both were about twice as far off as predicting no change. Against internal photoemission, the conduction edges of insulators other than silica lay 0.5 eV too low on silicon, on average, and 0.5 eV too high on germanium. Barriers for holes were 0.7 eV too high on average, and Al₂O₃'s and HfO₂'s on silicon 0.9 to 2.3 eV too high. Nine of the alloy channels weren't compared, SiGe among them. The channel's gap, which the barrier for electrons subtracts, is unchecked, as are the density, the permittivity and the bonds.", "properties": {}}, "caveats": ["By our own rule, a cell is partly crystallised if its cations' strongest Bragg peak is over half a perfect crystal's. Glassy ones have 0.15 to 0.4 of it, and some lie between.", "The hybrid's gaps of these glasses can miss those of real films by about 2 eV either way. Silica's is 9.9 eV against a measured 8.9 (Afanas'ev and Stesmans, 2000)."], "quench_ps": 13.8, "partly_crystallised": false, "density_g_cm3": 5.74, "optical_permittivity_zz": 3.235, "gap_ev": {"r2scan": 4.45, "hse06": 5.505, "dielectric_dependent_pbe0": 6.828, "dielectric_dependent_pbe0_with_vibrations": 6.838}, "cations": {"Al": {"anions_around": 4.417, "median_bond_angstrom": 1.805}, "Hf": {"anions_around": 6.375, "median_bond_angstrom": 2.114}}, "largest_force_left_ev_angstrom": 0.033, "structure_from_learned_potential": {"lattice_angstrom": [[10.988, 0.0, 0.0], [0.0, 10.988, 0.0], [0.0, 0.0, 10.988]], "sites_fractional": [["O", 0.5756, 0.9719, 0.0114], ["O", 0.814, 0.4426, 0.7057], ["Al", 0.2368, 0.4485, 0.2026], ["O", 0.7999, 0.7019, 0.8806], ["O", 0.788, 0.9302, 0.3009], ["O", 0.3734, 0.3782, 0.6375], ["O", 0.7437, 0.3449, 0.0847], ["O", 0.8336, 0.03, 0.9341], ["O", 0.3708, 0.1564, 0.9874], ["Al", 0.155, 0.5906, 0.5688], ["O", 0.0081, 0.6216, 0.0608], ["Hf", 0.8853, 0.7354, 0.7038], ["O", 0.2041, 0.6913, 0.4567], ["Hf", 0.1352, 0.6138, 0.8397], ["O", 0.8197, 0.8976, 0.7506], ["Hf", 0.8255, 0.9802, 0.4818], ["O", 0.6045, 0.4669, 0.5215], ["Hf", 0.4069, 0.6643, 0.8254], ["Hf", 0.7286, 0.4889, 0.3679], ["O", 0.133, 0.4432, 0.5154], ["O", 0.0313, 0.6391, 0.6574], ["O", 0.7604, 0.1476, 0.444], ["Hf", 0.7153, 0.8773, 0.9067], ["Al", 0.9928, 0.5963, 0.2187], ["Hf", 0.2001, 0.3579, 0.6771], ["Al", 0.3977, 0.9534, 0.3172], ["O", 0.1551, 0.9096, 0.01], ["O", 0.8886, 0.0842, 0.6189], ["Hf", 0.5737, 0.8596, 0.6594], ["O", 0.2044, 0.3601, 0.0674], ["Al", 0.1899, 0.9585, 0.1511], ["Al", 0.8867, 0.0455, 0.7789], ["Hf", 0.8441, 0.2868, 0.6142], ["Al", 0.0376, 0.3699, 0.3977], ["Al", 0.1432, 0.9, 0.8564], ["O", 0.929, 0.8331, 0.5422], ["O", 0.2329, 0.7743, 0.7865], ["O", 0.2446, 0.5556, 0.6974], ["O", 0.3678, 0.9468, 0.1555], ["Al", 0.0618, 0.1352, 0.286], ["O", 0.0172, 0.7704, 0.8602], ["O", 0.3301, 0.3223, 0.252], ["Hf", 0.6703, 0.1369, 0.2866], ["Al", 0.3038, 0.8743, 0.6692], ["O", 0.5309, 0.5371, 0.8045], ["O", 0.5759, 0.7649, 0.1634], ["O", 0.571, 0.7919, 0.8326], ["Al", 0.3862, 0.1122, 0.5712], ["Al", 0.4785, 0.8633, 0.0764], ["O", 0.7122, 0.6953, 0.6464], ["Al", 0.299, 0.721, 0.3317], ["O", 0.6628, 0.321, 0.3075], ["O", 0.6368, 0.2716, 0.6493], ["Al", 0.8688, 0.9656, 0.1598], ["O", 0.8652, 0.4976, 0.2327], ["O", 0.0808, 0.4393, 0.8262], ["O", 0.4371, 0.7968, 0.3629], ["O", 0.4292, 0.9622, 0.598], ["Hf", 0.7996, 0.2077, 0.9698], ["Al", 0.3051, 0.2199, 0.3756], ["O", 0.3221, 0.0623, 0.4038], ["O", 0.1955, 0.2435, 0.8423], ["O", 0.9629, 0.2999, 0.0191], ["O", 0.0195, 0.0271, 0.424], ["O", 0.6012, 0.5213, 0.2288], ["O", 0.1783, 0.913, 0.571], ["Al", 0.2982, 0.2332, 0.1124], ["Al", 0.5089, 0.3401, 0.5668], ["O", 0.6194, 0.2004, 0.9142], ["O", 0.963, 0.2656, 0.2695], ["O", 0.277, 0.9863, 0.7951], ["O", 0.88, 0.3975, 0.4608], ["O", 0.0972, 0.4789, 0.2735], ["Al", 0.8903, 0.3562, 0.1583], ["O", 0.6306, 0.0091, 0.7546], ["Al", 0.921, 0.7297, 0.9863], ["Al", 0.5252, 0.1249, 0.02], ["O", 0.4201, 0.7519, 0.6583], ["Al", 0.5955, 0.3651, 0.1588], ["O", 0.2804, 0.5784, 0.9332], ["Al", 0.5924, 0.1632, 0.7592], ["O", 0.241, 0.1725, 0.6109], ["O", 0.5405, 0.2034, 0.1564], ["O", 0.0454, 0.0099, 0.772], ["O", 0.2133, 0.8563, 0.2881], ["Hf", 0.6347, 0.812, 0.3318], ["O", 0.8431, 0.2092, 0.7943], ["O", 0.8349, 0.84, 0.0653], ["Hf", 0.4735, 0.5947, 0.1191], ["O", 0.7862, 0.1086, 0.1448], ["O", 0.2037, 0.1236, 0.1859], ["O", 0.668, 0.8922, 0.5048], ["O", 0.1444, 0.2383, 0.3921], ["Hf", 0.0844, 0.0801, 0.6005], ["O", 0.446, 0.2303, 0.4686], ["O", 0.0281, 0.2629, 0.6262], ["Al", 0.1031, 0.3336, 0.9421], ["O", 0.3204, 0.5925, 0.2284], ["O", 0.4262, 0.7341, 0.0005], ["Al", 0.3135, 0.1352, 0.8332], ["O", 0.5542, 0.9964, 0.309], ["O", 0.4768, 0.4284, 0.064], ["O", 0.4361, 0.1618, 0.7313], ["Hf", 0.6624, 0.5292, 0.6865], ["O", 0.9966, 0.723, 0.3104], ["O", 0.0196, 0.0005, 0.1963], ["Hf", 0.0756, 0.8358, 0.423], ["O", 0.7189, 0.6672, 0.3859]]}, "structure_after_r2scan": {"lattice_angstrom": [[10.798, 0.09, 0.013], [0.09, 11.059, -0.026], [0.013, -0.026, 11.124]], "sites_fractional": [["O", 0.5785, 0.972, 0.0153], ["O", 0.8126, 0.4488, 0.703], ["Al", 0.2393, 0.4468, 0.2035], ["O", 0.8035, 0.7068, 0.8825], ["O", 0.7914, 0.9229, 0.3003], ["O", 0.3728, 0.3739, 0.6329], ["O", 0.7389, 0.3385, 0.0887], ["O", 0.8374, 0.0318, 0.9305], ["O", 0.3666, 0.15, 0.9847], ["Al", 0.1568, 0.5862, 0.5647], ["O", 0.0081, 0.6226, 0.0679], ["Hf", 0.8867, 0.737, 0.7046], ["O", 0.2072, 0.6874, 0.4557], ["Hf", 0.1438, 0.6135, 0.835], ["O", 0.8182, 0.8981, 0.7496], ["Hf", 0.8248, 0.9834, 0.4763], ["O", 0.6006, 0.4648, 0.5176], ["Hf", 0.4176, 0.6784, 0.8285], ["Hf", 0.7218, 0.485, 0.3634], ["O", 0.1286, 0.4401, 0.5153], ["O", 0.0337, 0.6423, 0.6526], ["O", 0.7519, 0.1448, 0.4355], ["Hf", 0.7208, 0.8804, 0.91], ["Al", 0.9908, 0.5944, 0.2222], ["Hf", 0.1974, 0.3563, 0.6779], ["Al", 0.3915, 0.9507, 0.3193], ["O", 0.1572, 0.9148, 0.0072], ["O", 0.8845, 0.087, 0.6157], ["Hf", 0.5832, 0.8656, 0.6617], ["O", 0.2109, 0.3563, 0.0704], ["Al", 0.1902, 0.9612, 0.1491], ["Al", 0.8817, 0.0473, 0.774], ["Hf", 0.8436, 0.2917, 0.6171], ["Al", 0.0359, 0.3682, 0.3955], ["Al", 0.145, 0.901, 0.8551], ["O", 0.928, 0.8372, 0.5448], ["O", 0.2392, 0.7747, 0.7833], ["O", 0.2444, 0.5506, 0.6928], ["O", 0.3668, 0.9451, 0.1585], ["Al", 0.0637, 0.1351, 0.286], ["O", 0.0228, 0.7685, 0.8616], ["O", 0.3289, 0.3231, 0.2614], ["Hf", 0.6587, 0.1382, 0.2845], ["Al", 0.3087, 0.8743, 0.6673], ["O", 0.5377, 0.5439, 0.808], ["O", 0.579, 0.7637, 0.167], ["O", 0.5733, 0.8008, 0.8345], ["Al", 0.3883, 0.1118, 0.5728], ["Al", 0.4831, 0.8649, 0.0831], ["O", 0.7125, 0.6972, 0.6479], ["Al", 0.2988, 0.7194, 0.3297], ["O", 0.6464, 0.3206, 0.3058], ["O", 0.6377, 0.2729, 0.6491], ["Al", 0.8681, 0.9659, 0.1625], ["O", 0.8627, 0.4947, 0.2323], ["O", 0.0843, 0.4426, 0.8329], ["O", 0.4361, 0.7962, 0.3637], ["O", 0.4337, 0.9632, 0.5994], ["Hf", 0.8017, 0.2065, 0.9701], ["Al", 0.3036, 0.217, 0.3784], ["O", 0.3197, 0.0606, 0.4085], ["O", 0.1943, 0.2439, 0.8403], ["O", 0.9638, 0.3018, 0.018], ["O", 0.0191, 0.0243, 0.4221], ["O", 0.6011, 0.5216, 0.2201], ["O", 0.1804, 0.9106, 0.5706], ["Al", 0.3138, 0.2313, 0.1192], ["Al", 0.5097, 0.3373, 0.5624], ["O", 0.6176, 0.2022, 0.9169], ["O", 0.9624, 0.265, 0.2664], ["O", 0.2788, 0.9855, 0.7924], ["O", 0.876, 0.3923, 0.459], ["O", 0.0971, 0.476, 0.2756], ["Al", 0.8896, 0.3549, 0.1568], ["O", 0.635, 0.0166, 0.7553], ["Al", 0.926, 0.7299, 0.9878], ["Al", 0.5235, 0.1225, 0.0169], ["O", 0.431, 0.7538, 0.6583], ["Al", 0.5869, 0.3649, 0.1579], ["O", 0.2906, 0.5847, 0.9305], ["Al", 0.5941, 0.1689, 0.7617], ["O", 0.2399, 0.1708, 0.6117], ["O", 0.5187, 0.204, 0.1532], ["O", 0.0434, 0.0076, 0.7674], ["O", 0.2114, 0.8563, 0.2888], ["Hf", 0.6351, 0.8103, 0.3339], ["O", 0.8372, 0.2106, 0.7942], ["O", 0.8401, 0.844, 0.0643], ["Hf", 0.4708, 0.5956, 0.113], ["O", 0.7775, 0.1042, 0.144], ["O", 0.2105, 0.1249, 0.1911], ["O", 0.6695, 0.8922, 0.5032], ["O", 0.1399, 0.2343, 0.3971], ["Hf", 0.0844, 0.0774, 0.5982], ["O", 0.4497, 0.2242, 0.4681], ["O", 0.027, 0.2622, 0.6315], ["Al", 0.1089, 0.3349, 0.9455], ["O", 0.319, 0.5931, 0.2257], ["O", 0.4306, 0.7411, 0.0027], ["Al", 0.3126, 0.1334, 0.8326], ["O", 0.5506, 0.9949, 0.3079], ["O", 0.4657, 0.4269, 0.0665], ["O", 0.436, 0.1627, 0.7322], ["Hf", 0.6575, 0.5329, 0.679], ["O", 0.9951, 0.7178, 0.317], ["O", 0.0208, 0.005, 0.194], ["Hf", 0.075, 0.8314, 0.4269], ["O", 0.7098, 0.6603, 0.3894]]}, "run_times": ["r²SCAN and HSE06 on the channel's crystal in our DFT code (8 atoms): 26 s on 16 vCPUs (Intel Xeon).", "melt, quench and vibrations of the glass with PET-MAD, 6 runs (108 atoms): 1,012 to 2,528 s each on 4 vCPUs (AMD EPYC, Intel Xeon).", "r²SCAN relaxation of the glass in our DFT code, 6 runs (108 atoms): 90 to 277 s each on 16 vCPUs (AMD EPYC, Intel Xeon).", "levels of the glass in our DFT code, once with HSE06 and twice with dielectric-dependent PBE0, 6 runs (108 atoms): 257 to 540 s each on 16 vCPUs (AMD EPYC, Intel Xeon).", "melt and quench of the insulator on the channel with PET-MAD, 10 runs (231 atoms): 638 to 1,992 s each on 16 vCPUs (AMD EPYC, Intel Xeon).", "r²SCAN relaxation of the stack in our DFT code, 10 runs (231 atoms): 104 to 374 s each on 16 vCPUs (AMD EPYC, Intel Xeon)."]}